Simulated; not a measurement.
{"material": "amorphous SiO₂/largely crystalline HfO₂ with an oxide layer of 50% Ba and 50% V", "family": "dipole layers between amorphous silica and largely crystalline hafnia", "design": {"dopant": "Ba", "codopant": "V", "share": 50}, "added_cations_1e14_per_cm2": {"Ba": 3.63, "V": 3.63}, "method": "Learned potentials made this structure. NEP89 quenched the two films, and PET-MAD relaxed them, and then, with every mass set to 25 u, melted the middle of the stack at 5000 K, held it at 3200 K for 4.5 ps, cooled it to 1400 K in 9 ps and then to 100 K, and relaxed it. r²SCAN at 500 eV (PAW, Γ point, dipole correction) then relaxed it for up to 12 steps, towards 0.12 eV/Å. Atoms tagged 0 stayed where the potentials put them, and those tagged 2 moved as one body. The undoped stacks' and crystalline oxides' values were calculated beforehand in the DFT code, with the same PAW files. A threshold shift is the vacuum step of a blank, which is the same stack with a layer of HfO₂, less this stack's.", "check_against_measurements": "This method missed its check: for six elements, differences between mean shifts were 0.32 V off, where 0.25 was allowed and predicting no change gives 0.44. That supports a large change's direction, and not its size. The other quantities are unchecked. No measured shift was compared for Ba. No measured shift was compared for V.", "limits": "There is no silicon channel, gate metal or fixed charge, and the layer was put at the interface by hand. The potentials have no explicit long-range electrostatics. PET-MAD's energies favour large dipoles more than r²SCAN's do, so it probably exaggerates differences between layers. The slab's free faces can set its gap. The melt's height is fixed by an assumed volume for each oxide, which the added thickness mostly repeats.", "note": "This is one small glass. Its step scatters from glass to glass by 0.6 to 1.2 V, depending on the layer, so only the mean of many is a prediction. A state's shares are as the DFT code divides it among the atoms, and another division would give other shares.", "zero_of_the_shifts": "The blank only adds HfO₂ to HfO₂, which should shift nothing, yet its vacuum step lies 0.26 ± 0.05 V from that of the stack with no layer, for an unknown cause. So the zero of these shifts is unsure by about that much, and those from the blank were mostly more negative than the measured ones.", "threshold_shift_of_all_cells_V": {"mean": -0.621, "standard_error": 0.083, "cells": 127, "mean_from_the_stack_with_no_layer": -0.362}, "r2SCAN": {"vacuum_step_hafnia_less_silica_eV": -0.366, "slab_gap_eV": 2.315, "highest_filled_state_shares": {"Si": 0.0, "O": 0.95, "Hf": 0.05, "V": 0.0, "Ba": 0.0}, "lowest_empty_state_shares": {"Si": 0.0, "O": 0.26, "Hf": 0.02, "V": 0.71, "Ba": 0.01}, "threshold_shift_V": -1.418, "largest_force_left_eV_per_angstrom": 0.033, "dopants": {"Ba": {"effective_coordination_number": 7.36, "oxygen_bond_angstrom": 2.742, "share_of_its_oxygens_on_Si": 0.5, "share_of_its_oxygens_on_Hf": 0.53}, "V": {"effective_coordination_number": 3.85, "oxygen_bond_angstrom": 1.728, "share_of_its_oxygens_on_Si": 0.19, "share_of_its_oxygens_on_Hf": 0.56}}, "Si_O_Si_bridges": 44, "oxygens_on_one_Si": 9, "O_O_bonds": 0}, "structure_from_the_learned_potentials": {"cell_angstrom": [10.5, 10.5, 30.0], "elements": "Si Si Si O O Si O Si O O O O O Si O Si O Si O O O Si O O Si O O O O O Si Si Si O Si Si O Si O O O O Si O Si O O O O O Si Si O O O Si Si O O O Si O O Si O O O O O O O O O O Hf O Hf Hf Hf O O Hf O O O O O O Hf Hf O Hf Hf O O Hf Hf O O Hf Hf Hf O O O Hf O Hf O Hf Hf O O O O O Hf O O Hf O O O O O O O O O O Hf O O O O O Hf O O Hf O O O Hf V O V V O Ba Ba Ba O O V O O O Ba O O O O O O O", "tags": "0111111110000101010111011111001000110011111001111100000000010000100101112111222211211221122121221212212121112212111211221111212112112221212222211111111111111111111111", "positions_angstrom": [[6.223, 4.49, 6.614], [6.285, 4.254, 9.736], [8.504, 2.391, 10.605], [3.165, 1.276, 12.868], [5.102, 5.454, 17.364], [1.206, 5.87, 10.808], [0.791, 5.161, 9.434], [0.733, 4.929, 13.73], [0.419, 5.271, 12.124], [4.187, 0.811, 5.963], [7.568, 8.087, 6.065], [6.368, 3.982, 8.142], [7.666, 4.291, 5.866], [3.732, 4.535, 11.446], [9.73, 7.758, 7.546], [3.696, 0.207, 11.759], [4.166, 2.169, 8.158], [6.24, 8.978, 11.783], [9.373, 4.705, 7.8], [6.728, 7.319, 16.235], [0.761, 1.556, 12.184], [10.052, 0.51, 12.353], [4.89, 8.663, 6.418], [8.793, 1.479, 11.925], [5.78, 6.909, 17.534], [4.771, 4.194, 10.261], [7.615, 7.959, 11.074], [6.795, 10.25, 10.868], [3.679, 10.112, 8.257], [10.27, 10.38, 7.274], [7.425, 0.061, 9.395], [9.988, 9.17, 8.288], [6.169, 7.696, 6.874], [6.127, 0.39, 8.439], [6.57, 7.297, 10.011], [2.018, 2.424, 12.605], [9.416, 6.224, 5.516], [9.2, 7.764, 6.011], [9.749, 3.319, 10.161], [2.815, 5.824, 10.912], [4.263, 4.96, 12.871], [10.35, 9.869, 11.168], [1.123, 9.081, 10.539], [8.571, 9.499, 8.965], [10.389, 3.931, 8.813], [5.284, 7.872, 10.893], [8.279, 1.42, 9.354], [6.862, 5.737, 9.988], [0.924, 7.502, 11.007], [6.689, 8.465, 13.341], [9.216, 4.729, 6.17], [3.746, 9.859, 6.637], [6.428, 7.874, 8.497], [5.076, 3.48, 6.008], [2.205, 9.547, 6.096], [0.645, 10.102, 5.94], [0.906, 2.618, 6.271], [0.977, 9.071, 8.908], [0.717, 1.18, 5.468], [7.164, 3.289, 10.706], [3.995, 2.358, 6.537], [5.842, 6.102, 6.576], [2.51, 2.918, 6.145], [4.596, 0.791, 8.92], [4.273, 0.979, 10.471], [0.59, 2.769, 7.891], [10.373, 3.712, 5.594], [2.491, 9.666, 11.218], [10.183, 8.895, 5.245], [2.738, 0.903, 19.057], [4.842, 9.793, 12.416], [2.61, 3.334, 11.416], [9.822, 4.674, 22.932], [10.068, 0.94, 18.988], [1.492, 4.897, 18.891], [5.434, 1.37, 18.766], [1.074, 0.539, 23.225], [6.322, 8.447, 24.322], [2.818, 3.2, 24.325], [6.322, 9.921, 22.933], [9.135, 3.054, 17.608], [2.672, 2.147, 20.625], [6.322, 1.948, 22.74], [1.3, 4.544, 16.936], [4.546, 8.493, 20.772], [4.57, 1.904, 24.698], [1.072, 1.909, 24.698], [2.065, 7.078, 16.718], [6.002, 2.087, 20.661], [9.822, 3.202, 24.325], [2.824, 9.924, 22.939], [9.873, 7.281, 20.529], [6.319, 3.199, 24.324], [3.108, 5.95, 19.231], [1.072, 7.157, 24.698], [9.825, 8.452, 24.327], [4.52, 9.895, 19.253], [2.822, 1.951, 22.739], [4.368, 3.322, 20.86], [4.572, 0.537, 23.224], [4.57, 5.785, 23.218], [8.299, 10.116, 19.54], [6.325, 7.197, 22.736], [4.799, 6.012, 21.091], [8.068, 1.904, 24.696], [1.083, 9.997, 19.447], [8.214, 6.056, 21.071], [4.963, 4.808, 19.445], [8.073, 7.154, 24.691], [1.071, 5.79, 23.222], [6.477, 7.618, 20.722], [1.068, 4.351, 24.751], [6.628, 3.706, 19.717], [1.027, 5.96, 20.978], [4.514, 0.664, 21.044], [4.571, 4.345, 24.746], [0.37, 6.204, 16.374], [1.102, 8.486, 20.859], [9.828, 1.953, 22.741], [2.823, 8.449, 24.325], [1.258, 0.678, 21.115], [10.408, 6.156, 18.519], [6.462, 9.337, 19.377], [7.831, 1.036, 20.909], [8.07, 4.346, 24.747], [8.234, 8.609, 20.996], [9.824, 9.924, 22.938], [4.398, 8.334, 15.134], [6.455, 10.017, 15.626], [6.321, 4.671, 22.933], [2.831, 7.384, 20.637], [10.158, 0.872, 15.981], [4.574, 7.152, 24.691], [2.821, 7.201, 22.738], [9.833, 7.203, 22.739], [6.453, 6.579, 18.994], [8.071, 5.786, 23.22], [1.219, 3.356, 20.076], [2.819, 4.673, 22.936], [8.072, 0.535, 23.225], [4.574, 9.594, 24.749], [8.071, 9.596, 24.75], [1.074, 9.599, 24.755], [2.994, 8.794, 16.706], [9.338, 1.448, 17.443], [9.929, 5.213, 14.646], [0.372, 9.725, 15.59], [6.105, 8.588, 15.089], [2.728, 8.8, 18.983], [3.642, 4.612, 15.49], [3.344, 7.534, 12.935], [9.244, 7.593, 13.096], [3.488, 3.341, 18.471], [1.886, 9.425, 14.871], [4.108, 1.802, 17.687], [1.518, 3.456, 13.786], [9.843, 8.86, 19.123], [1.125, 9.722, 17.195], [9.19, 3.444, 20.447], [3.931, 0.053, 17.195], [1.701, 6.063, 14.338], [4.746, 8.147, 17.733], [7.911, 0.568, 17.723], [9.95, 10.129, 13.681], [10.074, 8.177, 15.645], [4.552, 2.354, 16.233]]}, "structure_after_r2SCAN": {"cell_angstrom": [10.5, 10.5, 30.0], "elements": "Si Si Si O O Si O Si O O O O O Si O Si O Si O O O Si O O Si O O O O O Si Si Si O Si Si O Si O O O O Si O Si O O O O O Si Si O O O Si Si O O O Si O O Si O O O O O O O O O O Hf O Hf Hf Hf O O Hf O O O O O O Hf Hf O Hf Hf O O Hf Hf O O Hf Hf Hf O O O Hf O Hf O Hf Hf O O O O O Hf O O Hf O O O O O O O O O O Hf O O O O O Hf O O Hf O O O Hf V O V V O Ba Ba Ba O O V O O O Ba O O O O O O O", "tags": "0111111110000101010111011111001000110011111001111100000000010000100101112111222211211221122121221212212121112212111211221111212112112221212222211111111111111111111111", "positions_angstrom": [[6.223, 4.49, 6.614], [6.326, 4.257, 9.729], [8.523, 2.383, 10.598], [3.213, 1.265, 12.856], [5.666, 5.546, 17.035], [1.25, 5.871, 10.782], [0.803, 5.16, 9.415], [0.877, 4.923, 13.7], [0.498, 5.263, 12.107], [4.187, 0.811, 5.963], [7.568, 8.087, 6.065], [6.368, 3.982, 8.142], [7.666, 4.291, 5.866], [3.785, 4.538, 11.38], [9.73, 7.758, 7.546], [3.746, 0.193, 11.754], [4.166, 2.169, 8.158], [6.349, 9.02, 11.722], [9.373, 4.705, 7.8], [7.272, 7.463, 15.932], [0.83, 1.59, 12.054], [10.142, 0.533, 12.301], [4.89, 8.663, 6.418], [8.849, 1.473, 11.908], [6.343, 6.995, 17.225], [4.796, 4.215, 10.178], [7.719, 7.983, 11.001], [6.858, 10.307, 10.84], [3.679, 10.112, 8.257], [10.27, 10.38, 7.274], [7.45, 0.093, 9.36], [9.988, 9.17, 8.288], [6.169, 7.696, 6.874], [6.127, 0.39, 8.439], [6.655, 7.288, 9.997], [2.087, 2.419, 12.559], [9.416, 6.224, 5.516], [9.2, 7.764, 6.011], [9.745, 3.344, 10.163], [2.858, 5.819, 10.856], [4.39, 4.966, 12.769], [10.389, 9.877, 11.13], [1.162, 9.079, 10.529], [8.571, 9.499, 8.965], [10.389, 3.931, 8.813], [5.386, 7.865, 10.897], [8.315, 1.446, 9.314], [6.94, 5.724, 9.975], [0.967, 7.5, 10.989], [6.946, 8.651, 13.233], [9.216, 4.729, 6.17], [3.746, 9.859, 6.637], [6.428, 7.874, 8.497], [5.076, 3.48, 6.008], [2.205, 9.547, 6.096], [0.645, 10.102, 5.94], [0.906, 2.618, 6.271], [0.977, 9.071, 8.908], [0.717, 1.18, 5.468], [7.167, 3.261, 10.699], [3.995, 2.358, 6.537], [5.842, 6.102, 6.576], [2.51, 2.918, 6.145], [4.596, 0.791, 8.92], [4.292, 0.987, 10.466], [0.59, 2.769, 7.891], [10.373, 3.712, 5.594], [2.537, 9.655, 11.202], [10.183, 8.895, 5.245], [3.325, 1.026, 18.743], [4.92, 9.791, 12.365], [2.684, 3.329, 11.375], [10.451, 4.806, 22.626], [10.651, 1.095, 18.695], [2.057, 5.056, 18.716], [6.033, 1.461, 18.438], [1.702, 0.671, 22.919], [6.951, 8.579, 24.016], [3.447, 3.332, 24.018], [6.951, 10.053, 22.627], [9.619, 3.175, 17.305], [3.299, 2.255, 20.327], [6.95, 2.08, 22.433], [1.716, 4.638, 16.789], [5.16, 8.615, 20.458], [5.199, 2.036, 24.391], [1.701, 2.041, 24.391], [2.5, 7.159, 16.505], [6.609, 2.195, 20.342], [10.451, 3.334, 24.018], [3.452, 10.056, 22.632], [10.466, 7.428, 20.25], [6.948, 3.331, 24.018], [3.714, 6.07, 18.932], [1.701, 7.289, 24.392], [10.454, 8.583, 24.02], [5.143, 9.99, 18.933], [3.451, 2.083, 22.433], [4.981, 3.444, 20.537], [5.201, 0.669, 22.918], [5.198, 5.917, 22.911], [8.886, 10.227, 19.217], [6.954, 7.329, 22.429], [5.435, 6.13, 20.772], [8.697, 2.036, 24.389], [1.676, 10.139, 19.178], [8.81, 6.188, 20.769], [5.571, 4.905, 19.129], [8.702, 7.286, 24.385], [1.7, 5.922, 22.915], [7.086, 7.711, 20.409], [1.697, 4.483, 24.445], [7.235, 3.809, 19.394], [1.667, 6.094, 20.682], [5.124, 0.785, 20.729], [5.199, 4.477, 24.439], [0.756, 6.292, 16.251], [1.714, 8.617, 20.578], [10.457, 2.085, 22.434], [3.452, 8.581, 24.018], [1.871, 0.815, 20.818], [10.896, 6.273, 18.368], [7.07, 9.41, 19.021], [8.429, 1.152, 20.574], [8.699, 4.478, 24.44], [8.824, 8.743, 20.69], [10.453, 10.056, 22.631], [4.743, 8.373, 14.911], [6.731, 10.204, 15.468], [6.95, 4.803, 22.626], [3.444, 7.515, 20.345], [10.796, 1.052, 15.696], [5.202, 7.284, 24.385], [3.45, 7.332, 22.431], [10.462, 7.335, 22.432], [7.046, 6.673, 18.664], [8.7, 5.918, 22.914], [1.838, 3.478, 19.836], [3.448, 4.805, 22.63], [8.701, 0.667, 22.918], [5.203, 9.726, 24.443], [8.699, 9.728, 24.444], [1.703, 9.731, 24.448], [3.446, 8.861, 16.499], [9.924, 1.589, 17.144], [10.129, 5.286, 14.658], [0.801, 9.803, 15.375], [6.426, 8.752, 14.964], [3.31, 8.915, 18.697], [3.98, 4.644, 15.378], [3.486, 7.519, 12.865], [9.369, 7.585, 13.141], [4.092, 3.436, 18.135], [2.252, 9.45, 14.59], [4.682, 1.87, 17.37], [1.607, 3.435, 13.749], [10.448, 8.992, 18.843], [1.629, 9.845, 16.952], [9.782, 3.554, 20.145], [4.452, 0.128, 16.896], [1.91, 6.034, 14.238], [5.305, 8.238, 17.419], [8.534, 0.634, 17.38], [10.152, 10.157, 13.636], [10.492, 8.262, 15.534], [5.091, 2.412, 15.901]]}, "run_times": ["melt and quench of 2 cells with the learned potential PET-MAD, 64 runs (166 atoms): 2,913 to 5,235 s each on 4 vCPUs (AMD EPYC, Intel Xeon).", "r²SCAN relaxation, 128 runs (166 atoms): 122 to 1,188 s each on 16 vCPUs (AMD EPYC, Intel Xeon).", "HSE06 single point, 4 runs (166 atoms): 581 to 1,053 s each on 16 vCPUs (AMD EPYC)."]}